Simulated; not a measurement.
{"formula": "Hg2TeO4", "space_group": "C2/c", "property": "Bader charges", "method": {"name": "r²SCAN+rVV10, with Bader's analysis of the density", "program": "our DFT code", "known_error": "In our tests on over 100 crystals, our DFT code's and VASP's mean charges of an element differed by 0.01 e in the median, and by about 0.3 e at most, in perchlorates, where our DFT code's match a calculation with all the electrons."}, "notes": ["Sites are numbered by element in the order of the structure's list, and are given only where an element's atoms differ by 0.05 e or more.", "A Bader charge is not an oxidation state: in a salt it's usually smaller, and in an alloy it also counts how the atoms share the space.", "Our own script averages the atoms' charges, and gives any maximum of the density on a bond between two like atoms of a non-metal or metalloid to those atoms.", "The values leave out spin–orbit coupling.", "The remaining notes are on the crystal's structure and ground state.", "The gap in r²SCAN+rVV10 is typically 20 to 30% too narrow, by our tests."], "values": {"mean_charges_e": {"Hg": 0.64, "Te": 3.36, "O": -1.16}, "charges_of_unlike_sites_e": {"O1": -1.2, "O2": -1.12}, "mean_basin_volumes_Å3": {"Hg": 26.0, "Te": 8.7, "O": 13.8}}, "structure": {"cell": {"a": 9.219, "b": 10.435, "c": 5.082, "beta": 108.74}, "sites": [["Hg", "8f", 0.1385, 0.1418, 0.2569], ["Te", "4e", 0, 0.5813, 0.25], ["O", "8f", 0.1205, 0.444, 0.1438], ["O", "8f", 0.1388, 0.2941, 0.7158]], "relaxed_in": "r²SCAN+rVV10", "starting_structure": "a calculated one, made by putting other elements into a structure from the Materials Project or the Crystallography Open Database and relaxing it with the learned potential PET-OMat"}, "ground_state": {"method": "r²SCAN+rVV10", "program": "our DFT code", "energy_above_hull_meV_per_atom": 9, "magnetic_order": "none"}, "run_times": {"this_property": ["Our DFT code, r²SCAN+rVV10 single point with Bader charges (14 atoms, 192 k-points): 19 s on 16 vCPUs (Intel Xeon)."]}}